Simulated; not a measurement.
{"formula": "Ba2Mg5Ag5", "space_group": "Pmmm", "property": "orbital make-up of the electronic states", "method": {"name": "r²SCAN, with Löwdin's projections of the states", "program": "our DFT code", "known_error": "In our tests on 61 crystals, our DFT code and VASP agreed within 0.05 eV on a centre and 1 point on a share nine times in ten, but another choice of orbitals often changes a share by 10 to 60% of itself, and typically moves a centre by 0.1 eV, or by 0.3 for an early metal's d and 0.7 for a metal's p."}, "notes": ["Our DFT code projects the states on free atoms' orbitals, made orthogonal by Löwdin's method, and our own script averages over energy, so counts and shares are approximate."], "caution": "Some of these results are doubtful; see the notes after them.", "structure": {"cell": {"a": 4.591, "b": 6.166, "c": 10.558}, "sites": [["Ba", "1a", 0, 0, 0], ["Ba", "1g", 0, 0.5, 0.5], ["Mg", "1d", 0.5, 0, 0.5], ["Mg", "4v", 0.5, 0.2526, 0.2418], ["Ag", "1f", 0.5, 0.5, 0], ["Ag", "2q", 0, 0, 0.3307], ["Ag", "2r", 0, 0.5, 0.1639]], "relaxed_in": "r²SCAN", "starting_structure": "a calculated one from the Alexandria database"}, "values": {"filled_shells": null, "shares_at_the_fermi_level_percent": null}, "ground_state": {"method": "r²SCAN", "program": "our DFT code", "energy_above_hull_meV_per_atom": 32, "magnetic_order": "ferromagnetic", "kind_of_order_is_decided_in_this_method": false}, "notes_on_the_results": {"notes": ["A run for this analysis departs from the ground state's: a moment differs by 0.79 μB. So one of the two isn't converged, or they are in different states. For that reason its figures, which follow, don't count as the crystal's values. Filled states per atom, of the shells that this analysis covers, with their centre, and in brackets their mean energies around the 10% and the 90% mark: Ba 5p, 6.0 electrons at −13.84 eV (−13.94 to −13.75); Ag 4d, 9.9 electrons at −5.01 eV (−5.65 to −4.31). Energies are from the Fermi level, and states are counted down to −12 eV, or −17 for Ba 5p. A shell may have gaps between its marks, and a little weight in a distant band can pull either one far out.", "A run for this analysis departs from the ground state's: a moment differs by 0.79 μB. So one of the two isn't converged, or they are in different states. For that reason its figures, which follow, don't count as the crystal's values. States at the Fermi level, per eV and per atom of each element: Ba 5d 1.123 and Ag 4d 0.034. So the states there are 40% Ba 5d, 3% Ag 4d and 56% in other orbitals. The d shell of Ba is wide enough to take in part of its neighbours' states, so its share can be too high. All the states, of both spins, per eV and atom: 0.462 at the Fermi level. Below it they average 0.460 over 0.3 eV and 0.402 over 1.5 eV, and above it 0.553 and 0.484. Within 1.5 eV of the Fermi level, and averaged over about 0.1 eV, that density is highest (0.63) at +0.35 eV, and stays above half of that from −0.97 to +1.33 eV. It is lowest (0.28) at −1.10 eV.", "The remaining notes are on the crystal's structure and ground state.", "The magnetic order is undecided, since no order with opposed spins was tried. DFT often gives a metal weak moments that the real one lacks, so this one's may not be real."]}, "run_times": {"this_property": ["Our DFT code, r²SCAN single point with density of states, 8 runs (12 atoms, 1,078-point k-mesh for the density of states, spin-polarised): from 2.0 min (192 k-points) to 3.1 min (540 k-points) on 16 vCPUs (AMD EPYC), summing to 20 min.", "Of these, the runs added for the analysis of the shells (methods run: r²SCAN) used 2.7 vCPU-hours.", "Of these, the runs added for the analysis of the Fermi level (methods run: r²SCAN) used 2.6 vCPU-hours.", "A calculation may also rest on runs that weren't added for it."]}}